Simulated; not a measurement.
{"material": "amorphous SiO₂/largely crystalline HfO₂ with an oxide layer of 50% Lu and 50% Pa", "family": "dipole layers between amorphous silica and largely crystalline hafnia", "design": {"dopant": "Lu", "codopant": "Pa", "share": 50}, "added_cations_1e14_per_cm2": {"Lu": 3.63, "Pa": 3.63}, "method": "Learned potentials made this structure. NEP89 quenched the two films, and PET-MAD relaxed them, and then, with every mass set to 25 u, melted the middle of the stack at 5000 K, held it at 3200 K for 4.5 ps, cooled it to 1400 K in 9 ps and then to 100 K, and relaxed it. r²SCAN at 500 eV (PAW, Γ point, dipole correction) then relaxed it for up to 12 steps, towards 0.12 eV/Å. Atoms tagged 0 stayed where the potentials put them, and those tagged 2 moved as one body. The undoped stacks' and crystalline oxides' values were calculated beforehand in the DFT code, with the same PAW files. A threshold shift is the vacuum step of a blank, which is the same stack with a layer of HfO₂, less this stack's.", "check_against_measurements": "This method missed its check: for six elements, differences between mean shifts were 0.32 V off, where 0.25 was allowed and predicting no change gives 0.44. That supports a large change's direction, and not its size. The other quantities are unchecked. No measured shift was compared for Lu. No measured shift was compared for Pa.", "limits": "There is no silicon channel, gate metal or fixed charge, and the layer was put at the interface by hand. The potentials have no explicit long-range electrostatics. PET-MAD's energies favour large dipoles more than r²SCAN's do, so it probably exaggerates differences between layers. The slab's free faces can set its gap. The melt's height is fixed by an assumed volume for each oxide, which the added thickness mostly repeats.", "note": "This is one small glass. Its step scatters from glass to glass by 0.6 to 1.2 V, depending on the layer, so only the mean of many is a prediction. A state's shares are as the DFT code divides it among the atoms, and another division would give other shares.", "zero_of_the_shifts": "The blank only adds HfO₂ to HfO₂, which should shift nothing, yet its vacuum step lies 0.26 ± 0.05 V from that of the stack with no layer, for an unknown cause. So the zero of these shifts is unsure by about that much, and those from the blank were mostly more negative than the measured ones.", "threshold_shift_of_all_cells_V": {"mean": 0.011, "standard_error": 0.061, "cells": 128, "mean_from_the_stack_with_no_layer": 0.276}, "r2SCAN": {"vacuum_step_hafnia_less_silica_eV": -1.495, "slab_gap_eV": 2.933, "highest_filled_state_shares": {"O": 0.82, "Si": 0.01, "Hf": 0.01, "Lu": 0.13, "Pa": 0.04}, "lowest_empty_state_shares": {"O": 0.14, "Si": 0.0, "Hf": 0.03, "Lu": 0.0, "Pa": 0.83}, "threshold_shift_V": -0.891, "largest_force_left_eV_per_angstrom": 0.1, "dopants": {"Lu": {"effective_coordination_number": 4.75, "oxygen_bond_angstrom": 2.167, "share_of_its_oxygens_on_Si": 0.56, "share_of_its_oxygens_on_Hf": 0.39}, "Pa": {"effective_coordination_number": 6.15, "oxygen_bond_angstrom": 2.21, "share_of_its_oxygens_on_Si": 0.12, "share_of_its_oxygens_on_Hf": 0.75}}, "Si_O_Si_bridges": 42, "oxygens_on_one_Si": 13, "O_O_bonds": 0}, "structure_from_the_learned_potentials": {"cell_angstrom": [10.5, 10.5, 29.0], "elements": "O Si Si Si O O O Si O O O Si Si O Si O Si Si Si O Si O O Si O O O Si Si O O O O O Si O O Si O O Si O O O O Si O O Si O O O O Si O Si O O O Si Si O O Si O O O O O O O O Hf O O Hf O O O O Hf O O Hf Hf O Hf O O O Hf O Hf O O O O O Hf O Hf O O O Hf O O Hf O O Hf Hf O O Hf O O O O Hf Hf O O O O Hf O Hf O O Hf O O O Hf O O O Hf O Hf O O Hf O O O O O O O Lu O Pa O Lu O O O Lu Pa Pa Pa O O O O Lu", "tags": "111000111110010001101110010110011100010110000011001010110000011100100001212122111212211222111112212121112212111121222211221111222212112222221121111111111111111111111111", "positions_angstrom": [[4.54, 2.494, 12.422], [3.926, 2.391, 10.94], [6.304, 7.582, 9.197], [1.159, 3.825, 5.977], [6.919, 7.622, 5.992], [6.469, 1.469, 6.214], [9.961, 4.202, 10.005], [8.598, 3.638, 10.851], [3.955, 5.337, 16.681], [7.722, 10.365, 11.063], [3.672, 9.591, 11.505], [8.874, 3.632, 6.302], [10.361, 4.846, 8.477], [5.011, 0.492, 14.253], [3.841, 4.795, 5.781], [1.033, 4.197, 7.563], [7.846, 0.888, 6.891], [8.235, 0.897, 9.99], [4.387, 10.001, 10.077], [4.77, 3.497, 5.382], [7.9, 5.81, 14.641], [9.864, 0.954, 9.989], [1.615, 0.114, 13.255], [8.081, 8.376, 6.876], [1.217, 0.791, 8.213], [9.231, 3.024, 12.276], [1.856, 8.238, 7.394], [5.68, 9.524, 14.645], [0.493, 10.478, 9.405], [8.982, 2.022, 6.596], [10.392, 9.069, 8.846], [6.263, 9.482, 16.269], [5.452, 8.786, 9.873], [7.465, 4.645, 11.292], [2.26, 1.358, 7.111], [3.602, 4.779, 7.38], [3.718, 9.927, 8.604], [8.312, 2.83, 13.747], [2.317, 4.683, 5.188], [7.81, 2.455, 10.165], [5.196, 2.075, 13.866], [7.567, 8.204, 8.436], [1.594, 2.268, 5.962], [10.159, 4.002, 5.351], [4.715, 6.122, 5.459], [6.066, 3.047, 6.265], [5.081, 5.883, 12.07], [4.684, 1.076, 10.262], [0.318, 7.854, 7.87], [0.245, 6.421, 8.643], [1.394, 10.053, 10.646], [8.157, 9.908, 6.335], [10.029, 10.044, 15.742], [4.162, 3.597, 8.322], [9.757, 7.258, 17.823], [6.63, 5.923, 11.799], [7.372, 3.883, 5.74], [3.384, 2.216, 7.923], [7.768, 0.681, 8.477], [3.17, 9.232, 7.228], [5.41, 7.195, 6.469], [4.232, 3.684, 9.928], [6.959, 6.95, 10.551], [2.084, 9.67, 12.036], [5.585, 6.609, 7.984], [2.811, 0.039, 6.334], [4.471, 2.955, 14.991], [9.612, 7.793, 6.749], [8.996, 4.578, 7.625], [4.389, 8.449, 6.537], [5.712, 3.369, 7.836], [7.465, 6.442, 13.139], [4.456, 0.215, 23.383], [1.172, 5.373, 16.09], [5.929, 0.216, 21.998], [3.28, 0.017, 19.712], [3.164, 8.972, 23.755], [8.449, 7.214, 21.804], [7.473, 0.047, 18.14], [9.832, 5.528, 19.789], [0.645, 1.092, 14.725], [8.452, 3.715, 21.805], [7.287, 8.987, 20.149], [4.457, 3.715, 23.386], [7.041, 5.468, 22.29], [2.083, 3.704, 18.109], [0.82, 1.983, 18.412], [5.924, 7.216, 21.996], [0.358, 1.965, 23.806], [0.357, 8.966, 23.809], [8.06, 0.227, 16.027], [9.918, 2.004, 20.023], [8.624, 3.772, 19.685], [7.287, 1.974, 20.026], [2.072, 5.501, 20.108], [3.203, 0.216, 21.797], [5.604, 8.964, 23.811], [4.577, 8.891, 19.921], [9.709, 3.715, 23.386], [0.606, 5.5, 12.625], [1.79, 5.47, 22.284], [2.325, 1.96, 20.045], [8.394, 4.283, 14.393], [1.386, 1.878, 16.379], [1.794, 1.967, 22.283], [0.673, 7.218, 21.993], [7.281, 3.864, 18.142], [7.044, 1.965, 22.291], [1.943, 0.094, 18.198], [9.878, 0.573, 17.968], [5.978, 9.063, 18.392], [8.522, 7.235, 19.654], [5.929, 3.716, 21.999], [7.374, 5.483, 20.189], [1.793, 8.968, 22.282], [0.678, 0.217, 21.992], [0.355, 5.467, 23.809], [5.602, 5.467, 23.812], [2.058, 8.907, 20.176], [3.345, 3.895, 19.676], [9.706, 7.216, 23.386], [8.455, 0.209, 21.805], [7.041, 1.866, 16.354], [4.576, 5.591, 19.573], [6.685, 5.795, 15.72], [8.768, 0.274, 19.719], [3.201, 3.718, 21.802], [9.711, 0.213, 23.385], [8.415, 5.468, 23.759], [8.418, 1.968, 23.76], [3.206, 7.23, 16.126], [3.161, 5.472, 23.755], [7.422, 10.026, 14.291], [1.46, 8.31, 15.811], [7.042, 8.966, 22.289], [3.197, 7.225, 21.8], [0.676, 3.718, 21.993], [3.165, 1.968, 23.754], [4.454, 7.218, 23.384], [5.605, 1.965, 23.812], [3.35, 7.275, 19.646], [9.961, 3.577, 18.045], [8.415, 8.965, 23.762], [6.284, 1.968, 18.156], [1.343, 2.874, 14.017], [9.807, 8.324, 12.945], [6.804, 2.37, 13.535], [4.76, 3.24, 18.44], [4.285, 8.519, 15.035], [2.327, 2.404, 11.042], [2.857, 6.327, 14.357], [2.636, 3.677, 15.683], [9.809, 9.022, 19.599], [5.828, 5.484, 17.689], [9.187, 1.709, 14.545], [0.943, 3.51, 12.11], [2.019, 8.123, 12.508], [2.037, 7.261, 18.049], [7.092, 7.285, 18.221], [7.829, 8.919, 12.533], [0.576, 5.456, 18.021], [0.467, 9.066, 17.634], [0.534, 7.05, 13.946], [4.564, 7.615, 17.755], [5.834, 8.614, 13.234], [9.178, 6.639, 15.113], [4.889, 0.463, 18.541], [4.054, 7.471, 12.992]]}, "structure_after_r2SCAN": {"cell_angstrom": [10.5, 10.5, 29.0], "elements": "O Si Si Si O O O Si O O O Si Si O Si O Si Si Si O Si O O Si O O O Si Si O O O O O Si O O Si O O Si O O O O Si O O Si O O O O Si O Si O O O Si Si O O Si O O O O O O O O Hf O O Hf O O O O Hf O O Hf Hf O Hf O O O Hf O Hf O O O O O Hf O Hf O O O Hf O O Hf O O Hf Hf O O Hf O O O O Hf Hf O O O O Hf O Hf O O Hf O O O Hf O O O Hf O Hf O O Hf O O O O O O O Lu O Pa O Lu O O O Lu Pa Pa Pa O O O O Lu", "tags": "111000111110010001101110010110011100010110000011001010110000011100100001212122111212211222111112212121112212111121222211221111222212112222221121111111111111111111111111", "positions_angstrom": [[4.764, 2.494, 12.296], [4.07, 2.365, 10.863], [6.324, 7.559, 9.184], [1.159, 3.825, 5.977], [6.919, 7.622, 5.992], [6.469, 1.469, 6.214], [10.05, 4.164, 9.97], [8.711, 3.604, 10.823], [4.371, 5.445, 16.559], [7.742, 10.294, 10.982], [3.824, 9.755, 11.468], [8.874, 3.632, 6.302], [10.361, 4.846, 8.477], [5.31, 0.523, 14.094], [3.841, 4.795, 5.781], [1.033, 4.197, 7.563], [7.846, 0.888, 6.891], [8.274, 0.868, 9.973], [4.503, 10.051, 10.005], [4.77, 3.497, 5.382], [8.177, 5.851, 14.537], [9.905, 0.921, 10.015], [1.834, 0.195, 13.189], [8.081, 8.376, 6.876], [1.217, 0.791, 8.213], [9.433, 3.083, 12.224], [1.856, 8.238, 7.394], [5.99, 9.564, 14.468], [0.531, 10.46, 9.405], [8.982, 2.022, 6.596], [10.392, 9.069, 8.846], [6.602, 9.566, 16.083], [5.45, 8.737, 9.853], [7.599, 4.645, 11.206], [2.26, 1.358, 7.111], [3.602, 4.779, 7.38], [3.718, 9.927, 8.604], [8.541, 2.869, 13.674], [2.317, 4.683, 5.188], [7.882, 2.421, 10.205], [5.466, 2.096, 13.711], [7.567, 8.204, 8.436], [1.594, 2.268, 5.962], [10.159, 4.002, 5.351], [4.715, 6.122, 5.459], [6.066, 3.047, 6.265], [5.259, 5.842, 12.075], [4.874, 1.12, 10.104], [0.318, 7.854, 7.87], [0.245, 6.421, 8.643], [1.471, 10.005, 10.604], [8.157, 9.908, 6.335], [10.369, 10.174, 15.656], [4.162, 3.597, 8.322], [10.228, 7.408, 17.666], [6.792, 5.908, 11.756], [7.372, 3.883, 5.74], [3.384, 2.216, 7.923], [7.768, 0.681, 8.477], [3.17, 9.232, 7.228], [5.41, 7.195, 6.469], [4.245, 3.73, 9.918], [7.048, 6.959, 10.52], [2.251, 9.742, 11.971], [5.585, 6.609, 7.984], [2.811, 0.039, 6.334], [4.762, 2.996, 14.83], [9.612, 7.793, 6.749], [8.996, 4.578, 7.625], [4.389, 8.449, 6.537], [5.712, 3.369, 7.836], [7.719, 6.432, 13.029], [4.896, 0.388, 23.16], [1.537, 5.555, 15.94], [6.368, 0.389, 21.775], [3.729, 0.192, 19.491], [3.603, 9.146, 23.532], [8.888, 7.387, 21.58], [7.931, 0.195, 17.889], [10.203, 5.672, 19.594], [0.942, 1.242, 14.616], [8.892, 3.888, 21.582], [7.708, 9.17, 19.932], [4.896, 3.889, 23.162], [7.48, 5.641, 22.066], [2.52, 3.869, 17.9], [1.272, 2.144, 18.239], [6.363, 7.39, 21.772], [0.797, 2.138, 23.583], [0.796, 9.14, 23.585], [8.378, 0.296, 15.764], [10.338, 2.183, 19.841], [9.043, 3.909, 19.458], [7.718, 2.115, 19.802], [2.465, 5.663, 19.884], [3.643, 0.39, 21.574], [6.044, 9.137, 23.588], [5.006, 9.062, 19.718], [10.148, 3.888, 23.163], [0.903, 5.582, 12.496], [2.23, 5.643, 22.061], [2.765, 2.129, 19.842], [8.598, 4.295, 14.37], [1.76, 2.043, 16.214], [2.233, 2.14, 22.059], [1.112, 7.392, 21.77], [7.725, 3.991, 17.889], [7.483, 2.139, 22.068], [2.444, 0.255, 17.961], [10.414, 0.678, 17.877], [6.401, 9.208, 18.183], [8.959, 7.408, 19.432], [6.368, 3.89, 21.775], [7.746, 5.635, 19.933], [2.232, 9.141, 22.058], [1.117, 0.39, 21.769], [0.794, 5.64, 23.585], [6.041, 5.64, 23.588], [2.482, 9.09, 19.943], [3.774, 4.062, 19.473], [10.146, 7.389, 23.162], [8.894, 0.383, 21.582], [7.346, 1.939, 16.088], [4.971, 5.759, 19.445], [6.982, 5.949, 15.616], [9.193, 0.433, 19.513], [3.641, 3.891, 21.578], [10.151, 0.386, 23.161], [8.854, 5.641, 23.536], [8.857, 2.141, 23.537], [3.568, 7.298, 15.988], [3.601, 5.645, 23.532], [7.727, 10.037, 14.071], [1.812, 8.401, 15.65], [7.481, 9.139, 22.065], [3.636, 7.398, 21.576], [1.115, 3.891, 21.77], [3.604, 2.142, 23.531], [4.893, 7.391, 23.16], [6.044, 2.139, 23.588], [3.784, 7.453, 19.449], [10.418, 3.737, 17.868], [8.854, 9.138, 23.538], [6.713, 2.108, 17.922], [1.588, 3.009, 13.868], [10.107, 8.365, 12.845], [7.059, 2.407, 13.349], [5.236, 3.432, 18.297], [4.594, 8.604, 14.897], [2.478, 2.276, 11.008], [3.181, 6.382, 14.234], [2.983, 3.853, 15.483], [10.218, 9.158, 19.431], [6.25, 5.624, 17.61], [9.458, 1.758, 14.43], [1.145, 3.597, 11.956], [2.25, 8.195, 12.446], [2.44, 7.425, 17.881], [7.522, 7.452, 18.013], [8.102, 8.815, 12.368], [1.014, 5.607, 17.893], [0.923, 9.23, 17.491], [0.836, 7.109, 13.854], [4.982, 7.72, 17.605], [6.103, 8.613, 13.084], [9.489, 6.649, 14.952], [5.344, 0.628, 18.343], [4.293, 7.547, 12.847]]}, "run_times": ["melt and quench of 2 cells with the learned potential PET-MAD, 64 runs (168 atoms): 2,762 to 5,632 s each on 4 vCPUs (AMD EPYC, Intel Xeon).", "r²SCAN relaxation, 128 runs (168 atoms): 359 to 2,607 s each on 16 vCPUs (AMD EPYC, Intel Xeon).", "HSE06 single point, 4 runs (168 atoms): 468 to 1,078 s each on 16 vCPUs (AMD EPYC, Intel Xeon)."]}